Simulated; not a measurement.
{"formula": "ZrNi2Zn20", "space_group": "Fd-3m", "property": "dilute substitutional solute", "of": {"solute": "Mn"}, "method": {"name": "r²SCAN supercell, relaxed in a fixed cell and corrected for its strain", "program": "dft", "known_error": "In pure non-magnetic metals, plain r²SCAN missed 22 measured heats of solution by 0.13 eV on average and up to 0.5, 32 changes of volume by 0.6 Å³ and up to 3.8, with transition metals' the worst, and 18 bindings with a vacancy by 0.07 eV and up to 0.2, and all three heats at saturation were 0.3 to 0.7 eV too high; no compound was checked."}, "notes": ["One atom of Mn took the place of one of Ni or Zn or Zr in a supercell of 92 atoms that repeats every 9.7 Å, and the atoms were relaxed in the fixed cell. Each of five unlike sites was calculated.", "An element's sites are numbered in the order in which the structure lists them."], "values": {"replaces": "Ni", "heat_of_solution_from_its_element_eV": -0.37, "chemical_potential_of_the_replaced_atom_for_that_heat_from_its_element_eV": -1.3, "replaces_at_saturation": "Zn", "site_at_saturation": ["Zn", "16c", 0, 0, 0], "heat_of_solution_at_saturation_eV": -0.14, "change_of_volume_Å3_per_solute_atom": 6.4, "solute_moment_μB": 2.9}, "structure": {"origin_choice": 2, "cell": {"a": 13.714}, "sites": [["Zr", "8a", 0.125, 0.125, 0.125], ["Ni", "16d", 0.5, 0.5, 0.5], ["Zn", "16c", 0, 0, 0], ["Zn", "48f", 0.4881, 0.125, 0.125], ["Zn", "96g", 0.0601, 0.0601, 0.3235]], "relaxed_in": "r²SCAN", "starting_structure": "a calculated one from the Materials Project"}, "ground_state": {"method": "r²SCAN", "program": "dft", "energy_above_hull_meV_per_atom": 0, "magnetic_order": "none"}, "notes_on_the_results": {"notes": ["Its heat of solution on Ni is −0.37 eV, counted from antiferromagnetic δ-Mn (space group Im-3m, lower in r²SCAN than its usual form), so dissolving it gives off heat. That is for the growth of the host that favours the solute most, with a chemical potential, counted from the element at 0 K, of −1.30 eV for Ni, in equilibrium with elemental Zn and solid ZrZn₁₂ from Alexandria. The heat would be −0.23 eV on Zn1, −0.13 eV on Zr, 0.07 eV on Zn3 and 0.26 eV on Zn2, in the growth that favours each. So those differences needn't be site preferences. The Mn prefers the site of Ni to that of Zn1 by 0.28 eV where the host is grown poorest in Ni, the site of Zn1 to that of Ni by 0.77 eV where it is poorest in Zn, and the site of Ni to that of Zr by 0.04 eV where it is poorest in Zr. At saturation the heat on Zn1 is −0.14 eV, with chemical potentials, counted from the elements at 0 K, of −0.09 eV for Mn and −0.13 eV for Zn, in equilibrium with solid MnNi from the Materials Project, solid MnZn from the Materials Project and solid ZrZn₃ from the Materials Project. With little or no cost even then, it may dissolve far beyond the dilute limit, or form a compound that isn't listed.", "With the Mn on Ni, relaxing moves the nearest atoms: 12 Zn by 0.01 Å outwards on average. The Mn stays on the site, and as nearest neighbours has 12 Zn at 2.46 to 2.69 Å. By the cell's stress and the host's bulk modulus, each atom of Mn would swell the crystal by 6.4 Å³, or 46% of a mean atom's volume. The Mn has a moment of 2.85 μB. A real solute's may fluctuate or be screened, which this calculation can't show, and its size and heat depend on it. The cell has a net moment of 2.03 μB, along the solute's.", "On Zn1 the Mn would change the volume by +0.3 Å³, has a moment of 4.04 μB, and has 12 Zn at 2.89 Å and 2 Zr at 3.00 Å. On Zr it would change the volume by −3.6 Å³, has a moment of 4.06 μB, and has 16 Zn at 2.94 to 3.00 Å. On Zn3 it would change the volume by +1.7 Å³, has a moment of 3.82 μB, and has 10 Zn at 2.56 to 2.89 Å, 1 Ni at 2.69 Å and 1 Zr at 3.04 Å. On Zn2 it would change the volume by +2.4 Å³, has a moment of 3.72 μB, and has 2 Ni at 2.45 Å and 10 Zn at 2.62 to 2.72 Å.", "No site between the atoms was calculated. Each cell was relaxed again after the Mn had been pushed 0.3 Å off its place, so that no symmetry could hold it. That gained no more than 0.02 eV. A lower form may still have been missed. Zero-point motion and the entropy of vibrations are left out."]}, "run_times": {"this_property": ["Choice of a supercell: 1 s on 16 vCPUs (AMD EPYC).", "r²SCAN single point, 12 runs: from 20 s (46 atoms, 6×6×6 k-mesh) to 9.6 min (92 atoms, 108 k-points, spin-polarised) on 16 vCPUs, summing to 41 min.", "r²SCAN single point (92 atoms, 108 k-points, spin-polarised): 22 min on 32 vCPUs (Intel Xeon).", "r²SCAN relaxation in a fixed cell, 20 runs (92 atoms, 18 k-points): from 46 s (4 steps) to 10 min (spin-polarised, 5 steps) on 16 vCPUs, summing to 56 min.", "Together these used 38 vCPU-hours.", "Its runs, timed or not, include those on the perfect crystal, but not any shared ones behind its elements' energies and its competing phases."]}}